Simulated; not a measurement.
{"formula": "Ca2CoTeO6", "space_group": "P2_1/c", "property": "electric field gradients and quadrupole couplings", "method": {"name": "r²SCAN+U (U = 2.3 eV on Co)", "program": "dft", "known_error": "In our tests on 74 crystals, none a known magnet or with a U, 83 quadrupole couplings lay typically 10% from the measured ones, but small ones can be far off, and in four salts with nearly degenerate d orbitals Fe's Mössbauer splittings were mostly 1.6 to 3 times too large."}, "notes": ["The gradients are for atoms at rest. Vzz is the tensor's principal value of largest size. A coupling is the size of eQVzz/h, for the isotope's tabulated quadrupole moment Q (Stone, IAEA, INDC(NDS)-0833, 2021). A site's number counts its element's sites in the structure's order.", "Spin–orbit coupling is left out, which can move the gradients at and beside Te. In our tests it moved some heavy elements' by next to nothing, and Bi's in Bi₂Se₃ by over half.", "The remaining notes are on the crystal's structure and ground state.", "In our tests on oxides, the gap in r²SCAN with a U missed measured ones by 0.5 eV on average, and was about as often too wide as too narrow.", "r²SCAN+U can choose the wrong magnetic order, or give one to a crystal that really has none."], "caution": "The crystal's structure or ground state is in some doubt; see the notes after the results.", "values": {"sites": {"Ca": {"Vzz_1e21_V_per_m2": -2.4, "asymmetry": 0.25, "isotope": "43Ca", "quadrupole_coupling_size_MHz": 2.37, "highest_NQR_line_MHz": 0.504}, "Co": {"Vzz_1e21_V_per_m2": 9.4, "asymmetry": 0.15, "Vzz_axis": "at 56° to its shortest bond (to O)", "isotope": "59Co", "quadrupole_coupling_size_MHz": 95.4, "highest_NQR_line_MHz": 20.4}, "Te": {"Vzz_1e21_V_per_m2": -1.28, "asymmetry": 0.53}, "O1": {"Vzz_1e21_V_per_m2": 11.5, "asymmetry": 0.04, "isotope": "17O", "quadrupole_coupling_size_MHz": 7.13, "highest_NQR_line_MHz": 2.14}, "O2": {"Vzz_1e21_V_per_m2": 11.6, "asymmetry": 0.03, "isotope": "17O", "quadrupole_coupling_size_MHz": 7.21, "highest_NQR_line_MHz": 2.16}, "O3": {"Vzz_1e21_V_per_m2": 11.4, "asymmetry": 0.07, "isotope": "17O", "quadrupole_coupling_size_MHz": 7.07, "highest_NQR_line_MHz": 2.12}}}, "structure": {"cell": {"a": 5.45, "b": 5.613, "c": 9.418, "beta": 125.03}, "sites": [["Ca", "4e", 0.2348, 0.0548, 0.7487], ["Co", "2a", 0, 0, 0], ["Te", "2d", 0.5, 0, 0.5], ["O", "4e", 0.1676, 0.1914, 0.454], ["O", "4e", 0.2607, 0.7168, 0.4468], ["O", "4e", 0.3568, 0.0331, 0.2602]], "relaxed_in": "r²SCAN+U (U = 2.3 eV on Co)", "starting_structure": "a calculated one from the Materials Project"}, "ground_state": {"method": "r²SCAN+U", "program": "dft", "energy_above_hull_meV_per_atom": 0, "magnetic_order": "antiferromagnetic"}, "notes_on_the_results": {"notes": ["Among the atoms of Co, Vzz lies along 2 different directions.", "By Löwdin's projections, Co's d orbitals hold 7.20 electrons, and dxy + dx²−y² − (dxz + dyz)/2 − dz² is +0.35, with z along the axis of Vzz. These counts move charge from anions to cations, so they compare only between sites with like neighbours, and to about 0.03 electron. A positive imbalance makes Vzz more positive, but uneven p orbitals, which aren't counted, often outweigh it.", "The gradients are those of the magnetic state, whose order, uneven filling of the orbitals or slight distortion can give a site a gradient or an asymmetry that the structure's symmetry forbids. Where it makes a site's atoms differ, the largest is given. Vzz runs from −1.28 to −1.23 at Te. An NQR line leaves out the hyperfine field of that order, which would split it.", "The remaining notes are on the crystal's structure and ground state.", "The electrons with a U may settle in several states, and this is the lowest that a search found in this cell."]}, "run_times": {"this_property": ["r²SCAN+U single point with electric field gradients (40 atoms, 96 k-points, spin-polarised): 2.0 min on 16 vCPUs (AMD EPYC).", "r²SCAN+U single point (40 atoms, 96 k-points, spin-polarised): 1.9 min on 16 vCPUs (AMD EPYC).", "Together these used 62 vCPU-minutes."]}}